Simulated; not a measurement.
{"formula": "Li7VN4", "space_group": "P4_2/nmc", "property": "lattice thermal conductivity", "of": {"temperature_K": 600}, "method": {"name": "the phonons' Boltzmann equation with three-phonon, four-phonon and isotope scattering, and wave-like tunnelling between branches, on forces from r²SCAN", "program": "The DFT code, phono3py 4.13 and FourPhonon 1.3, with our own scripts for the force constants", "known_error": "In our test of r²SCAN near 300 K on 7 crystals with such strongly damped phonons, it was typically a factor of 1.4 from the measured value, and mostly too low."}, "notes": ["The conductivity is a mean over directions, for the perfect lattice as it is at 0 K, whether or not that survives to this temperature.", "The force constants were fitted to the forces in 58 randomly displaced supercells, with Born charges found by perturbation theory with r²SCAN.", "The strongest bonds set the cubic forces' share, which says little of a loosely held atom.", "The carriers' medians are weighted by the heat that each mode carries, and that of the free path needn't be the product of the other two. These medians follow whichever modes still carry the heat, so more scattering can raise them.", "Branches are counted from the lowest at each wavevector.", "The phonons' mesh has 225 wavevectors, and a listed mode's share of the heat is that of all its equivalent wavevectors together. The modes nearest Γ also stand for the longer waves that the mesh misses, so their shares, and those of the lowest frequencies, depend on the mesh. The four-phonon rates are sampled at random, so the lifetime and share of a mode that is scattered mostly that way can be far off.", "Tunnelling between branches is in the conductivity, and is left out of the shares of the heat and of the medians.", "An element's sites are numbered in the order in which the structure lists them.", "Wavevectors q are in the reciprocal axes of the conventional cell.", "The remaining notes are on the crystal's structure and ground state.", "A real form can lie above another if it is made at high pressure or temperature. DFT can also misrank two forms, as r²SCAN puts rutile above anatase, and hcp Co above bcc.", "The gap in r²SCAN is typically 20 to 30% too narrow, by our tests."], "caution": "Some of these results are doubtful; see the notes after them.", "structure": {"origin_choice": 2, "cell": {"a": 6.708, "c": 4.841}, "sites": [["Li", "2a", 0.75, 0.25, 0.75], ["Li", "4d", 0.25, 0.25, 0.1696], ["Li", "8f", 0.0136, 0.9864, 0.25], ["V", "2b", 0.75, 0.25, 0.25], ["N", "8g", 0.25, 0.5251, 0.9623]], "relaxed_in": "r²SCAN", "starting_structure": "a measured one from the Crystallography Open Database"}, "values": {"conductivity_W_per_m_K": 3.2, "conductivity_by_axis_W_per_m_K": {"a": 2.9, "b": 2.9, "c": 3.7}, "isotopically_pure_conductivity_W_per_m_K": 3.2, "conductivity_in_100_nm_grains_W_per_m_K": 3.0, "conductivity_by_axis_within_one_100_nm_grain_W_per_m_K": {"a": 2.7, "b": 2.7, "c": 3.5}, "frequency_below_which_heat_is_carried_in_100_nm_grains_cm-1": {"50%": 146, "90%": 471}, "percent_of_heat_by_the_lowest_three_branches_in_100_nm_grains": 55, "lattice_thermal_diffusivity_mm2_per_s": 0.77, "isochoric_heat_capacity_MJ_per_m3_K": 4.1, "heat_carriers": {"median_free_path_nm": 2.8, "median_speed_km_per_s": 4.9, "median_lifetime_ps": 0.55, "percent_of_heat_capacity_that_carries_half_the_heat": 1.1}, "frequency_below_which_heat_is_carried_cm-1": {"50%": 135, "90%": 458}, "percent_of_heat_by_frequency_cm-1": {"0 to 100": 38, "100 to 200": 27, "200 to 300": 11, "300 to 400": 10, "400 to 500": 8, "500 to 600": 3, "over 600": 3}, "percent_of_heat_by_branch": {"1": 13, "2": 25, "3": 20, "4": 3, "5": 2, "6": 1, "7 to 72": 35}, "modes_that_carry_the_most_heat": [{"branch": 2, "at": "q = (1/5, 0, 0)", "equivalent_wavevectors": 4, "frequency_cm-1": 68, "speed_km_per_s": 6.7, "lifetime_ps": 6.5, "percent_of_heat": 10.6}, {"branch": 2, "at": "q = (1/5, 0, 1/9)", "equivalent_wavevectors": 8, "frequency_cm-1": 78, "speed_km_per_s": 6.2, "lifetime_ps": 2.9, "percent_of_heat": 6.4}, {"branch": 3, "at": "q = (0, 0, 1/9)", "equivalent_wavevectors": 2, "frequency_cm-1": 75, "speed_km_per_s": 9.6, "lifetime_ps": 3.6, "percent_of_heat": 4.1}, {"branch": 3, "at": "q = (1/5, 1/5, 0)", "equivalent_wavevectors": 4, "frequency_cm-1": 134, "speed_km_per_s": 8.3, "lifetime_ps": 1.7, "percent_of_heat": 3.4}, {"branch": 3, "at": "q = (1/5, 0, 0)", "equivalent_wavevectors": 4, "frequency_cm-1": 83, "speed_km_per_s": 7.9, "lifetime_ps": 1.3, "percent_of_heat": 3.0}, {"branch": 1, "at": "q = (1/5, 0, 1/9)", "equivalent_wavevectors": 8, "frequency_cm-1": 76, "speed_km_per_s": 6.2, "lifetime_ps": 1.3, "percent_of_heat": 2.9}, {"branch": 3, "at": "q = (1/5, 0, 1/9)", "equivalent_wavevectors": 8, "frequency_cm-1": 96, "speed_km_per_s": 7.2, "lifetime_ps": 0.92, "percent_of_heat": 2.7}, {"branch": 3, "at": "q = (1/5, 1/5, 1/9)", "equivalent_wavevectors": 8, "frequency_cm-1": 136, "speed_km_per_s": 7.2, "lifetime_ps": 0.66, "percent_of_heat": 1.7}], "heat_capacity_weighted_anharmonic_linewidth_percent_of_frequency": 7.4, "cubic_forces_at_classical_thermal_displacements_percent_of_harmonic": 23, "four_phonon_percent_of_heat_carrying_phonons_scattering": 24, "tunnelling_percent_of_conductivity": 39}, "ground_state": {"method": "r²SCAN", "program": "dft", "energy_above_hull_meV_per_atom": 8, "magnetic_order": "none"}, "notes_on_the_results": {"notes": ["The conductivity would be 24% higher without four-phonon scattering, and unchanged in the relaxation-time approximation.", "Our own correction for the longest sound waves, which phono3py's mesh samples poorly, gives 9% of the conductivity.", "The grains' walls are taken to scatter every phonon. The conductivity in grains includes 1.2 W/(m K) of tunnelling, which was calculated again with the walls' scattering added to the modes' widths. The values by axis within one grain include tunnelling.", "Tunnelling isn't calculated again for the mean values without four-phonon scattering and with one isotope of each element, but is held at 1.2 W/(m K).", "By the fitted force constants, the lowest optical mode at Γ is 156 cm⁻¹, moving the atoms mostly perpendicular to c, with 71% of its kinetic energy on Li (50% on Li2 and 21% on Li3), 16% on N and 13% on V; and the lowest mode of the waves that double the cell, at M, is 85 cm⁻¹, with 58% of its kinetic energy on Li (36% on Li2 and 19% on Li3), 22% on N and 20% on V. A mode can be low because its atoms are heavy, so these shares needn't show which atom is held most loosely.", "At 600 K its phonons are strongly damped. Heat then also shifts their frequencies, which is left out, and can change the value by a third or more.", "A separate calculation of its harmonic spectrum, by frozen waves, found no imaginary mode at its own wavevectors.", "The remaining notes are on the crystal's structure and ground state.", "The crystal lies 8 meV per atom above another structure of this formula, in space group Pa-3."]}, "run_times": {"this_property": ["Drawing of randomly displaced supercells: 4 s on 4 vCPUs (Intel Xeon).", "r²SCAN single point, 58 runs: from 4 s (96 atoms, 4 k-points) to 32 s (120 atoms, 6 k-points) on 16 vCPUs, summing to 9.1 min.", "r²SCAN single point, 4 runs (72 atoms, 4 k-points): 12 to 17 s each on 4 vCPUs (AMD EPYC), summing to 58 s.", "r²SCAN DFPT permittivity and Born charges with their ground state (24 atoms, 72 k-points, further k-points of its own for the field's response): 11 s on 16 vCPUs (Intel Xeon).", "phono3py and FourPhonon, phonon Boltzmann transport with three-phonon scattering and randomly sampled four-phonon processes, after a fit of force constants to given forces (24 atoms, 225 three-phonon q-points): 3.2 min on 16 vCPUs (AMD EPYC).", "Together these used 3.4 vCPU-hours."]}}